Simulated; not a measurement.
{"formula": "Ba2SnSbP", "space_group": "P2_1/m", "property": "dielectric response", "method": {"name": "r²SCAN perturbation theory for the field, and r²SCAN+rVV10 finite displacements for the vibrations, at 0 K", "program": "dft", "known_error": "In our tests against measurements, in r²SCAN, electronic permittivities were typically 5% off (81 crystals)."}, "notes": ["The values leave out spin–orbit coupling."], "caution": "Some of these results are doubtful; see the notes after them.", "structure": {"cell": {"a": 7.829, "b": 4.581, "c": 10.985, "beta": 108.64}, "sites": [["Ba", "2e", 0.2207, 0.25, 0.388], ["Ba", "2e", 0.2229, 0.25, 0.9827], ["Sn", "2e", 0.4982, 0.25, 0.7966], ["Sb", "2e", 0.6952, 0.25, 0.3485], ["P", "2e", 0.8293, 0.25, 0.8177]], "relaxed_in": "r²SCAN+rVV10", "starting_structure": "a calculated one from the Alexandria database"}, "values": {"static_permittivity": null, "electronic_permittivity": null, "ionic_permittivity": null, "refractive_index": null, "principal_refractive_indices": null, "birefringence": null, "reflectance_below_the_gap": null, "electronic_polarisability_Å3_per_formula_unit": null, "static_permittivity_tensor": null, "electronic_permittivity_tensor": null, "born_charges_e": null, "infrared_active_frequencies_cm-1": null, "permittivity_that_each_adds": null, "other_optical_frequencies_cm-1": null, "highest_polar_longitudinal_frequency_cm-1": null}, "ground_state": {"method": "r²SCAN+rVV10", "program": "dft", "energy_above_hull_meV_per_atom": 45, "magnetic_order": "none"}, "notes_on_the_results": {"notes": ["The numbers that follow are only as calculated, and are too unsure to count as results. In r²SCAN+rVV10 the gap is only 0.08 eV, under our limit of 0.1 eV, below which the response to a field may not be converged.", "Electronic permittivity ε∞, with the ions held: 13.11 along b, and from 8.33 to 9.77 in the plane of a and c, with a mean of 10.41. Well below the gap and above the vibrations, the mean gives a refractive index of 3.226, and the birefringence is 0.734. The least direct gap is only 0.60 eV in r²SCAN+rVV10, whose gaps are usually too narrow, so the electronic permittivity and the figures that grow with it may be too large. In our tests r²SCAN's ε∞ was 7% above measurement in GaAs, but 29% in Cu₂O, whose band edge has d states.", "Born charges in e, as means over directions: Ba1 +2.50 (principal values +2.14, +2.48 and +2.88), Ba2 +2.63 (principal values +2.33, +2.39 and +3.18), Sn +0.80 (principal values −0.57, +1.12 and +1.84), Sb −2.69 (principal values −3.70, −2.21 and −2.17), P −3.24 (principal values −4.10, −3.01 and −2.60).", "Static permittivity, with the ions free and the cell held: 20.3 along b, and from 15.6 to 26.5 in the plane of a and c, with a mean of 20.8. Of the 10.4 that the ions add to the mean permittivity, 4.85 comes from the vibration at 35 cm⁻¹ (kinetic energy 65% Ba and 32% Sb), 0.97 from that at 187 cm⁻¹ (91% P) and 0.85 from that at 47 cm⁻¹ (45% Sb and 42% Ba). The polar vibrations' mean frequency, weighted by what each adds and taken over inverse squares, is 47 cm⁻¹.", "Optical vibrations at Γ, without the longitudinal shift, run from 35 to 315 cm⁻¹, and number 27. The lowest optical vibration's kinetic energy is 65% Ba and 32% Sb, and the highest one's 87% P and 12% Sn. With the field that a long polar wave brings, the highest frequency in any direction is 336 cm⁻¹.", "The remaining notes are on the crystal's structure and ground state.", "In r²SCAN+rVV10, a gap as narrow as this crystal's is often half the real one, or less."]}, "run_times": {"this_property": ["r²SCAN+rVV10 finite-difference Γ-point phonons with their ground state (10 atoms, 96 k-points): 4.6 min on 16 vCPUs (Intel Xeon).", "r²SCAN DFPT permittivity and Born charges with their ground state (10 atoms, 96 k-points, 260-point k-mesh for the density and further k-points of its own for the field's response): 3.7 min on 16 vCPUs (Intel Xeon).", "Together these used 2.2 vCPU-hours."]}}